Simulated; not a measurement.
{"what": "Modifying a surface, as before an etch: added HCl, on bare monoclinic HfO₂(-111)", "coverage": "4 HCl molecules in the cell, which is 3.1 per nm², or 4/3 for each (1×1) cell of the unreconstructed face", "series": "The coverage changes, through 1, 2, 4, 7, 9 and 14 in the cell.", "method": "Plane-wave PAW DFT in our DFT code, with a smooth cutoff centred on 570 eV, a Γ-centred 2×2 mesh, a dipole correction, and Gaussian smearing of 0.02 eV, extrapolated to zero. Slabs and gases were relaxed in r²SCAN+rVV10. RPBE, rev-vdW-DF2 and HSE06 are single points on the r²SCAN+rVV10 structures and lattice, and of those only rev-vdW-DF2 has dispersion. The cell keeps the untreated lattice, so a modified layer can be strained. Energies have no zero-point, thermal or spin–orbit terms, and none is a barrier. Each slab's energy had a search for lower electronic states, spin-polarised ones included (a lighter one in HSE06). Each gas is the lowest of a few shapes, in each functional's own lowest spin, which needn't be the measured ground state.", "starting_surface": "Hf₃₆O₇₂, over 131.0 Å². The slab was cut from the bulk crystal, with 3 trilayers, of which the lowest is held. Its back is bare and relaxed.", "search": "Basin hopping with short anneals, on the learned potentials PET-MAD-XS and PET-MAD-S (1.6), which have no spin, tried 7,589 structures, with the added atoms on the surface, in its bonds and beneath it. From the lowest, 400 more were tried on another learned potential. The lowest structures on like materials, at a neighbouring coverage (after a further search) and with other added elements were also tried here, first on a learned potential. The structure shown was missed by this coverage's own search, and made from the lowest with another element in the added one's place. The surface's own atoms could move, but none was added or lost. A structure didn't count if a molecule had come off (but for a hydride that hydrogen bonds hold), if two like added atoms had bonded, if one lay among the held atoms, or if it stood over 6 Å above the starting top. DFT calculated 21 of them and relaxed 19, with PET-MAD-S choosing the optimiser's steps. The lowest in this cell needn't be the real surface's form, nor one that it can reach.", "known_errors": "This surface's values haven't been checked against measurements. On elemental metals, r²SCAN+rVV10 overbound 14 measured adatoms by a mean 12% of their bonds (0.41 eV), and RPBE erred by 5%. Against nine measured enthalpies of reactions among main-group gases, the bare electronic energies were off by a mean 2% (0.16 eV) in r²SCAN+rVV10, 8% in RPBE, 5% in rev-vdW-DF2 and 2% in HSE06. Against four of tungsten's fluorides, which also lack spin–orbit coupling, r²SCAN+rVV10 overbound by a mean 7% (0.9 eV). Removal energies haven't been checked against measurements, and aren't etch rates. They can jump by several eV between coverages, with how well the hole heals. Of about 1,600 whose remaining atoms another calculation also reached, a fifth were over 10% lower with the rest in its lowest known form. RPBE's removal energies can be far below the others'. In one test each on Si, TiN and HfO₂, relaxing the slabs in RPBE at its own volume raised them by 1, 5 and 19% (up to 0.65 eV), which closed under a fifth of that difference. A second search, twice as hard and from another seed, ended over 0.05 eV a cell above or below the first in 3 of 78 plain overlayers, and in 33 of 76 rebuilt layers. Those 33 differed by a median 3% of the mean reaction energy (0.04 eV), and four by over 10%. On the same structures and one k-point, VASP differed from our DFT code by a mean 0.7% in both 173 reaction energies (0.01 eV) and 100 removal energies (0.03 eV). Lower structures can still have been missed. A rebuilt layer's shift of levels depends on the structure that its search ended in, which all the methods share. In 76 such layers a second search moved it by a mean 22% (0.24 eV) in r²SCAN+rVV10, and by up to 2 eV, with a change of sign. It moved 78 plain overlayers' shifts by a mean 4%, and seven of those by 0.05 to 0.5 eV.", "lowest_structure_in_r²SCAN+rVV10": "Back bonds broken in the cell: 2. Added atoms that lie beneath a neighbour, other than H on N, O or a halogen: 0. Still whole: 0 of the 4 HCl. New bonds among the surface's own atoms: 1 Hf–O. Formed, and still on the surface: 1 H₂O (1 bonded to an atom of the surface).", "reaction_energies_eV (negative is downhill)": [{"reaction": "HCl(g) → HCl(surface, split or whole)", "mean_from_the_starting_surface": {"r²SCAN+rVV10": -2.03, "RPBE": -1.1, "rev-vdW-DF2": -1.76, "HSE06": -1.67}, "methods_on_its_sign": "they agree", "mean_from_2_to_4_in_the_cell": {"r²SCAN+rVV10": -1.85, "RPBE": -0.98, "rev-vdW-DF2": -1.6, "HSE06": -1.51}}], "taking_off_an_atom": {"about": "The energy to take one atom of the surface into the gas, alone or with ligands from within 5 Å. PET-MAD-S ranked up to 12 unlike atoms that have enough within that reach, mostly with only their own and the nearest others, and DFT relaxed what the easiest of those left behind. That had no further search, so each value is an upper bound on its reaction's energy in this cell. A lone atom was taken from a modified site. Bonds and moves are net changes, since a like atom can drop into the hole. Only these products were tried.", "from_this_surface": [{"leaves_as": "H₂O(g)", "its_unpaired_electrons_in_r²SCAN+rVV10": 0, "energy_eV": {"r²SCAN+rVV10": 1.42, "RPBE": 0.78, "rev-vdW-DF2": 1.25, "HSE06": 1.11}, "methods_on_the_sign": "they agree", "bonds_cut": {"Hf–O": 1}, "net_bonds_gained_by_the_rest": {"Hf–Cl": 1}, "its_ligands": "It had 2 of its 2 ligands already.", "atoms_tried": 11, "largest_move_of_the_rest_Å": 0.52}]}, "the_modified_layer": {"about": "All in r²SCAN+rVV10, as means over each group. For the surface's own atoms, two numbers are the values before and after the modification. Bonds are judged by distance. A back bond joins two of the starting surface's atoms, other than H and terminal groups, and counts as broken once it's 25% longer or another atom has gone into it. ICOHP (more negative for a stronger covalent bond, and not a bond energy) and the bond order ICOBI come from our DFT code's own, still provisional projection, and compare only between bonds of the same elements. Bader's charges are left out where their basins are in doubt. Löwdin's depend on the projection, and show only trends.", "added_atoms": [{"atoms": "3 Cl, bonded to 1 Hf", "height_over_those_Å": 2.3, "Bader_charge_e": -0.73, "Löwdin_charge_e": -0.41, "Cl–Hf": {"length_Å": 2.552, "ICOHP_eV": -3.76, "ICOBI": 0.58}}, {"atoms": "1 Cl, bonded to 2 Hf", "height_over_those_Å": 1.92, "Bader_charge_e": -0.7, "Löwdin_charge_e": -0.31, "Cl–Hf": {"length_Å": 2.61, "range_Å": [2.56, 2.66], "ICOHP_eV": -3.23, "ICOBI": 0.47}}, {"atoms": "4 H, bonded to 1 O", "height_over_those_Å": 0.47, "Bader_charge_e": 0.62, "Löwdin_charge_e": 0.42, "H–O": {"length_Å": 0.971, "ICOHP_eV": -9.04, "ICOBI": 0.76}}], "lowest_and_highest_added_atom_over_the_starting_top_Å": [0.65, 1.27], "mean_distance_to_the_nearest_like_added_atom_Å": {"Cl": 4.09, "H": 3.33}, "the_surface's_atoms": [{"atoms": "5 Hf, bonded to 1 Cl of the added atoms", "rise_Å": 0.03, "Bader_charge_e": [2.69, 2.69], "change_of_Löwdin_charge_e": -0.07, "back_bonds_an_atom": {"before": 6.2, "kept": 5.8, "broken": 0.4}, "kept_back_bonds": {"to": "O", "length_Å": [2.133, 2.138], "ICOHP_eV": [-4.57, -4.47], "ICOBI": [0.561, 0.544]}}, {"atoms": "2 O, bonded to 1 H of the added atoms", "rise_Å": 0.07, "Bader_charge_e": [-1.25, -1.3], "change_of_Löwdin_charge_e": -0.05, "back_bonds_an_atom": {"before": 2.0, "kept": 2.0}, "kept_back_bonds": {"to": "Hf", "length_Å": [1.968, 2.148], "ICOHP_eV": [-7.0, -4.44], "ICOBI": [0.949, 0.526]}}, {"atoms": "1 O, bonded to 2 H of the added atoms", "rise_Å": 1.06, "Bader_charge_e": [-1.25, -1.23], "change_of_Löwdin_charge_e": 0.02, "back_bonds_an_atom": {"before": 2.0, "kept": 0.0, "broken": 2.0, "new": {"Hf": 1.0}}}], "broken_back_bonds_in_the_cell": 2}, "levels_eV": {"about": "The edges are the highest filled and lowest empty levels on the mesh, from the vacuum over the top face. The whole slab's are often states of its untreated back, so the upper half's take only levels with a third or more of their weight above about the starting slab's middle, and can jump by 1 eV or more as a level crosses that share. They are a thin slab's, which may be surface states, and aren't the bulk's ionisation energy or electron affinity.", "edges": {"r²SCAN+rVV10": {"before": {"whole_slab": [-6.84, -2.36], "upper_half": [-6.84, -2.36]}, "after": {"whole_slab": [-7.12, -2.66], "upper_half": [-7.37, -2.66]}}, "HSE06": {"before": {"whole_slab": [-7.53, -1.91], "upper_half": [-7.53, -1.91]}, "after": {"whole_slab": [-7.83, -2.23], "upper_half": [-8.02, -2.23]}}}, "rise_of_the_vacuum_level_over_the_held_atoms'_potential": {"r²SCAN+rVV10": 0.27, "RPBE": 0.33, "rev-vdW-DF2": 0.24, "HSE06": 0.29}}, "other_structures": {"others_that_r²SCAN+rVV10_relaxed_to_within_0.01_to_0.2_eV_a_cell": 4, "some_with_other_sites_or_bonds (which needn't be the next lowest)": [{"r²SCAN+rVV10_energy_above_this_one_eV_a_cell": 0.13, "added_atoms": "4 H bonded to 1 O; 3 Cl bonded to 1 Hf; 1 Cl bonded to 2 Hf. Broken bonds of the surface's own: 0."}, {"r²SCAN+rVV10_energy_above_this_one_eV_a_cell": 0.13, "added_atoms": "4 H bonded to 1 O; 3 Cl bonded to 1 Hf; 1 Cl bonded to 2 Hf. Broken bonds of the surface's own: 1."}]}, "structure": {"about": "Relaxed in r²SCAN+rVV10, in Cartesian Å, and without its 63 deepest atoms.", "cell": [[11.87, 0.0, 0.0], [-4.945, 11.033, 0.0], [0.0, 0.0, 28.0]], "added": ["H -0.61 8.11 12.04", "H 0.29 6.85 12.04", "Cl 2.33 6.46 11.87", "Cl 7.94 3.15 11.71", "Cl -3.12 10.58 11.68", "H 0.35 1.96 11.60", "H 6.60 5.60 11.57", "Cl 1.10 9.95 11.42"], "others": ["O -0.62 7.16 11.84", "O 0.38 2.56 10.85", "O 6.66 6.22 10.84", "O 3.96 9.03 10.24", "O 3.30 1.76 10.22", "O -2.30 5.35 10.21", "O 9.69 1.54 10.04", "O 4.12 5.25 10.00", "O -1.53 8.96 9.95", "O 6.41 8.84 9.93", "O 0.14 5.12 9.85", "O 5.72 1.48 9.85", "Hf -1.26 3.52 9.84", "Hf -0.66 10.93 9.84", "Hf 5.05 7.19 9.82", "Hf -1.09 6.95 9.64", "Hf 5.18 10.61 9.54", "Hf 4.53 3.27 9.51", "Hf 2.04 5.70 9.46", "Hf 7.64 2.03 9.45", "Hf -3.57 9.40 9.43", "O 0.90 7.53 9.33", "O 0.20 0.17 9.24", "O 6.48 3.85 9.20", "Hf 7.79 5.41 9.20", "Hf 1.49 1.76 9.20", "Hf 2.20 9.07 9.17", "O -3.18 7.38 8.88", "O 8.03 0.03 8.85", "O 2.43 3.72 8.83", "O 3.29 7.27 8.61", "O 8.90 3.57 8.60", "O -2.33 10.99 8.59", "O 0.47 10.16 8.36", "O -0.19 2.83 8.30", "O 6.10 6.55 8.29", "O -1.12 6.54 7.62", "O 5.12 10.18 7.60", "O 4.45 2.84 7.58", "O -3.97 9.29 7.28", "O 7.24 1.93 7.26", "O 1.64 5.62 7.26", "O 2.44 9.18 7.06", "O 8.05 5.51 7.06", "O 1.77 1.85 7.04"]}, "run_times": ["r²SCAN+rVV10 relaxation of the starting surface in our DFT code, with other functionals' single points (108 atoms): 774 s on 16 vCPUs (AMD EPYC).", "r²SCAN+rVV10 relaxations of a gas in our DFT code, with other functionals' single points, 2 runs (2 to 3 atoms): 291 to 800 s each on 8 vCPUs (AMD EPYC).", "relaxations with the treatment undone, on the learned potential PET-MAD-S (1.6): 44 s on 16 vCPUs (AMD EPYC 9755).", "HSE06 single points in our DFT code, from r²SCAN+rVV10's states (108 atoms): 64 s on one H200.", "basin hopping on the learned potentials PET-MAD-XS and PET-MAD-S (1.6), 4 runs (116 atoms): 1,490 to 2,155 s each on 16 vCPUs (AMD EPYC, Intel Xeon).", "random changes to structures, with no calculation, 2 runs: 9 s each on 4 vCPUs (AMD EPYC).", "relaxations with a learned potential, and not DFT, 5 runs (116 atoms): 1 to 33 s each on one shared H100.", "r²SCAN+rVV10 relaxations of a coverage's candidates in our DFT code, with other functionals' single points, 2 runs (116 atoms): 1,543 to 5,470 s each on 16 vCPUs (Intel Xeon, Intel Xeon 6975P-C).", "r²SCAN+rVV10 relaxations of the surfaces that products leave behind, in our DFT code, with other functionals' single points (113 atoms): 1,885 s on 16 vCPUs (AMD EPYC 9755).", "HSE06 single points in our DFT code, from r²SCAN+rVV10's states (116 atoms): 112 s on one H100."]}